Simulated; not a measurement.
{"formula": "Y2Mg3Pd2", "space_group": "C2/m", "property": "electric field gradients and quadrupole couplings", "method": {"name": "r²SCAN", "program": "our DFT code", "known_error": "In our tests on 74 crystals, 83 quadrupole couplings of various elements lay typically 10% from the measured ones, and within 25% four times in five, though small ones can be far off."}, "notes": ["The gradients are for atoms at rest. Vzz is the tensor's principal value of largest size. A coupling is the size of eQVzz/h, for the isotope's tabulated quadrupole moment Q (Stone, IAEA, INDC(NDS)-0833, 2021). A site's number counts its element's sites in the structure's order.", "The gradient at Pd is what is left of large parts that cancel. In our repeats of gradients over 0.3 × 10²¹ V/m² that passed our other checks, our DFT code's and VASP's sizes differed by over a quarter at 3 of 36 sites of Pd and 12 of 55 of Pt."], "caution": "Some of these results are doubtful; see the notes after them.", "structure": {"cell": {"a": 10.085, "b": 4.36, "c": 7.519, "beta": 112.45}, "sites": [["Y", "4i", 0.3586, 0, 0.2127], ["Mg", "2a", 0, 0, 0], ["Mg", "4i", 0.1352, 0, 0.4413], ["Pd", "4i", 0.3512, 0, 0.8043]], "relaxed_in": "r²SCAN", "starting_structure": "a calculated one from the Alexandria database"}, "values": {"sites": {"Y": {"Vzz_1e21_V_per_m2": -3.11, "asymmetry": 0.54}, "Mg1": {"Vzz_1e21_V_per_m2": 2.49, "asymmetry": 0.17, "Vzz_axis": "at 88° to its shortest bond (to Pd)", "isotope": "25Mg", "quadrupole_coupling_size_MHz": 12.0, "highest_NQR_line_MHz": 3.57}, "Mg2": {"Vzz_1e21_V_per_m2": -0.76, "asymmetry": 0.31, "Vzz_axis": "towards a neighbouring Mg", "isotope": "25Mg", "quadrupole_coupling_size_MHz": 3.67, "highest_NQR_line_MHz": 1.08}, "Pd": {"Vzz_1e21_V_per_m2": 5.58, "asymmetry": 0.72, "isotope": "105Pd", "quadrupole_coupling_size_MHz": 89.0, "highest_NQR_line_MHz": 24.7}}}, "ground_state": {"method": "r²SCAN", "program": "our DFT code", "energy_above_hull_meV_per_atom": 6, "magnetic_order": "none"}, "notes_on_the_results": {"notes": ["At Y and Pd, a coarser mesh of k-points may change the gradient by up to a quarter, or by 0.04 × 10²¹ V/m² where it is small."]}, "run_times": {"this_property": ["Our DFT code, r²SCAN single point with electric field gradients, 2 runs (7 atoms): 15 s (1,323 k-points) and 24 s (2,800 k-points) on 16 vCPUs (AMD EPYC)."]}}